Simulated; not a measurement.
{"formula": "TaCrCo", "space_group": "Imma", "property": "optical response and colour of a metal", "method": {"name": "r²SCAN", "program": "dft", "known_error": "In our tests on 21 metals, its reflectance near 633 nm missed the measured one by 4 percentage points in the median, but by 19 to 28 in copper, TiN and AuAl₂, and in an earlier test by 38 in VN."}, "notes": ["The spectrum is that of independent particles, without local fields or spin–orbit coupling. The free electrons' damping isn't calculated, but taken as 0.1 eV. The transitions between bands are smeared by 0.1 eV, and their lifetimes, which would smooth peaks and dips, are left out.", "A reflectance is a flat surface's at normal incidence, and the colour is that of its mirror reflection in daylight. They and ε are means over polarisations. The film is free-standing and has that mean ε, and the sunlight is AM1.5G. The sphere is far smaller than the wavelength, and a value for a range is a mean over photon energy.", "These are the figures of the magnetic order that is given, and can change much with that order. The plasma energy and colour can be far off if the moments are false.", "The lowest plasmon is taken as the first energy at which ε₁ rises through zero with an ε₂ under 2, or under 5 if that zero is sharp. The strongest peak of energy loss can lie far higher. Over 8 eV ε₁ often grazes zero, so the plasmon can be many eV wide, and another zero could have counted. Its energy hasn't been tested against measurement.", "The remaining notes are on the crystal's structure and ground state.", "r²SCAN puts the magnetic metals Cr, Fe and Co too low in energy beside many of their compounds, so one that has been made can seem unstable, most of all where that element is among its competing phases.", "r²SCAN can give a metal moments that are too large, or that the real one lacks, and can choose the wrong order."], "structure": {"cell": {"a": 4.67, "b": 4.939, "c": 6.898}, "sites": [["Ta", "4e", 0, 0.25, 0.6205], ["Cr", "4c", 0.25, 0.25, 0.25], ["Co", "4a", 0, 0, 0]], "relaxed_in": "r²SCAN", "starting_structure": "a calculated one from the Alexandria database"}, "values": {"unscreened_plasma_energy_of_free_electrons_eV": 3.38, "least_unscreened_plasma_energy_over_polarisations_eV": 3.26, "polarisation_of_plasmon_and_onset": "none, as they are those of the mean ε", "lowest_plasmon_eV": 20.43, "interband_onset_eV": null, "reflectance_percent": {"450 nm": 59, "550 nm": 60, "633 nm": 61, "650 nm": 61}, "permittivity_at_633_nm": {"ε1": 2.0, "ε2": 34}, "interband_ε2": {"0.5 eV": 77, "0.75 eV": 62, "1 eV": 50, "1.25 eV": 40, "1.5 eV": 34, "2 eV": 33, "3 eV": 22, "5 eV": 11}, "colour_CIELAB": {"L*": 82, "a*": -1, "b*": 1, "C*": 1}, "sunlight_absorbed_by_an_opaque_piece_percent": 38, "daylight_through_a_10_nm_film_percent": 13, "width_of_hyperbolic_range_eV": 0.0, "absorption_of_a_small_sphere_in_water_um2_per_um3": {"400 to 700 nm": 9.7, "700 to 1350 nm": 3.6}, "mean_interband_ε2_from_800_to_2500_nm": 50}, "ground_state": {"method": "r²SCAN", "program": "dft", "energy_above_hull_meV_per_atom": 116, "magnetic_order": "antiferromagnetic"}, "notes_on_the_results": {"notes": ["The free electrons' plasma energy is 3.38 eV (3.3 along a, 3.4 along b and 3.5 along c). The mean ε₁ first rises through zero at 0.64 eV, but with an ε₂ of 69 that is too damped to count as a plasmon. The lowest zero that is sharp, or has little loss, is the plasmon at 20.43 eV.", "The mean ε₂ of the transitions between bands is already over 1 at 0.3 eV, the lowest energy that is looked at, so no onset is given. A clear window, in which it stays under 1 just above the plasmon, is looked for only where the plasmon lies under 5 eV.", "At 633 nm, by axis, ε is 3.8 + 37i along a, −1.0 + 33i along b and 3.2 + 32i along c. Depending on the polarisation, it reflects 62% along a, 62% along b and 59% along c, a contrast of 3 points.", "The absorption of a small sphere of it in water has no strong, clear peak between 0.5 and 5 eV, but rises to 45 μm² per μm³ by 5 eV. The sphere's plasmon needs ε₁ near −3.5 and a small ε₂.", "From 1.91 eV to 2.49 eV, ε₁ is negative for one polarisation and positive for another, and that is the widest of several such stretches. But to count as hyperbolic it has to be larger in size than ε₂ in both, and no such range is 0.05 eV wide. Within that stretch it comes nearest at 2.23 eV, where ε is 2.9 + 33i along a, −2.6 + 30i along b and 1.8 + 30i along c."]}, "run_times": {"this_property": ["r²SCAN single point with independent-particle optics (6 atoms, 1,100 k-points, 101 bands, k·p interpolation between the k-points, spin-polarised): 98 s on 16 vCPUs (AMD EPYC)."]}}